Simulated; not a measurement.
{"formula": "CaFeSbO5", "space_group": "C2/c", "property": "altermagnetism and spin splitting", "method": {"name": "r²SCAN+U (U = 2.5 eV on Fe)", "program": "dft", "known_error": "Its classing of a given order agreed with a second analysis for all 137 antiferromagnets in our tests, so it is as sure as the calculated order and structure."}, "notes": ["In the calculated order, spins are opposed in all of the Fe–Fe pairs at 4.04 Å and in none at 5.00 Å. The real crystal's pattern can be another.", "The values leave out spin–orbit coupling.", "The remaining notes are on the crystal's structure and ground state.", "In our tests on oxides, the gap in r²SCAN with a U missed measured ones by 0.5 eV on average, and was about as often too wide as too narrow.", "r²SCAN+U can choose the wrong magnetic order, or give one to a crystal that really has none."], "structure": {"cell": {"a": 6.744, "b": 9.213, "c": 7.348, "beta": 113.82}, "sites": [["Ca", "4e", 0, 0.3315, 0.25], ["Fe", "4e", 0, 0.6838, 0.25], ["Sb", "4a", 0, 0, 0], ["O", "4e", 0, 0.078, 0.25], ["O", "8f", 0.106, 0.1984, 0.6019], ["O", "8f", 0.1929, 0.4495, 0.9229]], "relaxed_in": "r²SCAN+U (U = 2.5 eV on Fe)", "starting_structure": "a calculated one from the Alexandria database"}, "values": {"is_altermagnet": false, "largest_spin_moment_within_a_sphere_μB": 3.77}, "ground_state": {"method": "r²SCAN+U", "program": "dft", "energy_above_hull_meV_per_atom": 42, "magnetic_order": "antiferromagnetic"}, "notes_on_the_results": {"notes": ["It isn't an altermagnet, since a translation takes one spin's atoms to the other's, which makes the two spins' bands the same at every k-point. None of the orders that were searched is one."]}}